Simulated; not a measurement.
{"reaction": "Co(iPr-fmd)2 → Co(iPr-fmd) + iPr-fmd", "what": "Loss of iPr-fmd from bis(N,N'-diisopropylformamidinato)cobalt as a radical, in the gas", "ligands": {"iPr-fmd": "N,N'-diisopropylformamidinato"}, "about": "Each species is calculated as one uncharged molecule in vacuum, in its lowest form found, whatever its form in a real solid, liquid or vapour. Molecules are chosen to fill series, and some have never been made.", "series": ["Loss of iPr-fmd from M(iPr-fmd)2 as a radical, in the gas", "Loss of X from CoX2 as a radical, in the gas"], "method": {"program": "The DFT code, in Gaussian basis sets, with all electrons and scalar relativity (X2C).", "structures": "Shapes, conformers and spins were searched with the learned potential OrbMol-v2. The lowest few of each spin were then relaxed in PBE0-D3(BJ), which also gave the harmonic vibrations. That used x2c-TZVPPall on C and H, and the energies' basis on other atoms.", "energies": "Single points on those structures, each with a search for lower electronic states, in x2c-TZVPPall (quadruple zeta from K on) with added diffuse functions, and with no counterpoise correction. Open shells are unrestricted, and so is a singlet where that lowers it. Each species has the spin that is lowest in ωB97M-V, which is the main method. ωB97M(2) is a double hybrid. Its second-order term can fail badly for a partly filled d shell, above all in the first row.", "thermal_terms": "An ideal gas at 1 bar, of rigid rotors with PBE0-D3(BJ)'s unscaled harmonic vibrations. The entropy of modes under about 100 cm⁻¹ is damped by Grimme's formula. Only one conformer counts, so entropies and free energies of floppy molecules are rough. All the methods share these terms, and the spin–orbit shift.", "charges_and_bond_orders": "Intrinsic charges and spin populations come from the DFT code's own form of intrinsic atomic orbitals, and bond orders are Wiberg–Mayer indices in similar orbitals.", "spin_orbit_coupling": "Only degenerate radicals' first-order lowering is counted, from their PBE0 orbitals, or for a free atom from the DFT code's built-in PBE atom."}, "check_against_measurements": "This reaction counts as unchecked, as the check had too few cases like it. On 30 measured transition metals' bond enthalpies (nearly all to F, Cl or methyl, and none of them to Zr or Hf), ωB97M-V is off by a mean of 18 kJ/mol (4.8%), and passes the marks that were set beforehand.", "check_of_the_search": "Of 139 random reactions that were searched again, with 2.5 times the effort and other random starts, 0 of 263 species and 2 of 32 saddles came out over 4 kJ/mol lower. The largest fall in a barrier was 41 kJ/mol (13%). The reaction enthalpies moved by a mean of 0.1 kJ/mol (0.04%). That leaves out 1 whose repeat hadn't ended.", "products_less_reactants": {"enthalpy_at_298_K_kJ_per_mol": {"ωB97M-V": 403.1, "PBE0-D3(BJ)": 400.1, "r²SCAN-D4": 388.7, "ωB97M(2)": 396.5}, "agreement": "The 4 values agree on its sign. They span 14 kJ/mol, or 4% of ωB97M-V's.", "its_parts_kJ_per_mol": {"ωB97M-V electronic energy": 411.9, "spin–orbit shift": 0.0, "PBE0-D3(BJ) zero-point energy": -7.4, "heating to 298 K": -1.4}, "PBE0-D3(BJ)_entropy_at_298_K_J_per_mol_K": 204, "ωB97M-V_Gibbs_energy_at_1_bar_kJ_per_mol": {"298 K": 342, "500 K": 297, "700 K": 253}, "D3(BJ)_dispersion's_part_of_PBE0's_value_kJ_per_mol": 21.0}, "the_broken_bond_in_PBE0-D3(BJ)": {"ligand": "iPr-fmd", "binds": "by 2 of its 2 possible donor atoms", "distances_Å": {"Co–N": [2.025, 2.026]}, "sum_of_those_bonds'_orders": 0.68, "ligand's_intrinsic_charge_e": -0.6, "ligand's_Bader_charge_e": -0.62, "electronic_energy_to_part_the_unrelaxed_fragments_kJ_per_mol": 431, "their_relaxation_afterwards_kJ_per_mol": {"the rest": -2, "the ligand": -20}}, "ceilings_on_the_rate": {"method": "A rough ceiling, as no path was searched: the equilibrium constant, times the rate at which the two products would rejoin if every collision of hard spheres 5 Å across did so, and at most kT/h. A barrier to rejoining, a change of spin or the need to line up makes the real rate lower, perhaps by powers of ten. It's the forward rate alone, in the high-pressure limit, so a small molecule at a reactor's pressure can be far slower, and a surface far faster. The rates aren't checked against measurements, and an error of 10 kJ/mol changes one 8-fold at 300 °C. The methods share their entropies, whose error can be tenfold too, and isn't in the spread.", "200 °C": {"log10_of_the_rate_per_s": {"ωB97M-V": -23.8, "PBE0-D3(BJ)": -23.5, "r²SCAN-D4": -22.3, "ωB97M(2)": -23.1}, "spread_across_methods_in_powers_of_ten": 1.6, "in_ωB97M-V": {"set_by": "the products' parting", "ΔH_kJ_per_mol": 401, "log10_of_the_prefactor_of_exp(−ΔH/RT)_per_s": 20.4}}, "300 °C": {"log10_of_the_rate_per_s": {"ωB97M-V": -16.0, "PBE0-D3(BJ)": -15.7, "r²SCAN-D4": -14.7, "ωB97M(2)": -15.4}, "spread_across_methods_in_powers_of_ten": 1.3, "in_ωB97M-V": {"set_by": "the products' parting", "ΔH_kJ_per_mol": 400, "log10_of_the_prefactor_of_exp(−ΔH/RT)_per_s": 20.4}}, "400 °C": {"log10_of_the_rate_per_s": {"ωB97M-V": -10.5, "PBE0-D3(BJ)": -10.3, "r²SCAN-D4": -9.4, "ωB97M(2)": -10.0}, "spread_across_methods_in_powers_of_ten": 1.1, "in_ωB97M-V": {"set_by": "the products' parting", "ΔH_kJ_per_mol": 398, "log10_of_the_prefactor_of_exp(−ΔH/RT)_per_s": 20.4}}}, "species": [{"species": "Co(iPr-fmd)2", "name": "bis(N,N'-diisopropylformamidinato)cobalt", "formula": "C14H30CoN4", "spin": "quartet", "⟨S²⟩_in_ωB97M-V": 3.759, "spins_tried": ["doublet", "quartet"], "electronic_energies_of_other_low_spins_over_this_one_kJ_per_mol": {"doublet": {"ωB97M-V": 43.5, "PBE0-D3(BJ)": 45.0, "r²SCAN-D4": 17.2, "ωB97M(2)": -0.8}}, "starts_relaxed": {"by the learned potential": 98, "by DFT, until clearly higher": 4}, "in_PBE0-D3(BJ)": {"bonds_to_the_centre": [{"ligand": "iPr-fmd", "count": 2, "binds": "by 2 of its 2 possible donor atoms", "distances_Å": {"Co–N": [2.025, 2.026]}, "sum_of_those_bonds'_orders": 0.68, "ligand's_intrinsic_charge_e": -0.6}], "angles_degrees": {"N–Co–N": [66, 134, 135]}, "centre's_charge_e": {"intrinsic": 1.2, "Bader": 1.23}, "centre's_intrinsic_spin_population": 2.68, "dipole_moment_D": 0.01, "highest_filled_level_eV": -5.58, "orbital_gap_eV": 5.0, "zero_point_energy_kJ_per_mol": 1132.5, "entropy_at_298_K_J_per_mol_K": 709, "strongest_harmonic_infrared_bands_[cm⁻¹,km/mol]": [[1244, 204], [1373, 280], [1630, 1410], [3121, 272], [3128, 228]], "atoms_Å": "Co 0.000 0.000 0.000; C -3.051 0.808 2.291; C -1.962 1.824 1.976; C -2.457 2.862 0.979; N -0.796 1.157 1.460; C 0.372 1.190 2.057; N 1.321 0.521 1.444; C 2.670 0.442 1.938; C 3.038 -1.007 2.225; C 3.633 1.059 0.933; H -3.950 1.297 2.674; H -2.705 0.086 3.031; H -3.318 0.259 1.384; H -1.690 2.341 2.909; H -3.349 3.372 1.348; H -1.685 3.609 0.782; H -2.705 2.377 0.031; H 0.543 1.736 2.997; H 2.738 1.011 2.877; H 2.948 -1.600 1.312; H 2.367 -1.436 2.971; H 4.063 -1.090 2.591; H 4.666 0.998 1.285; H 3.388 2.108 0.755; H 3.563 0.531 -0.021; C -2.282 -3.160 0.038; C -0.955 -3.110 -0.705; C 0.116 -3.895 0.038; N -0.536 -1.745 -0.879; C -0.375 -1.189 -2.057; N 0.008 0.066 -2.025; C 0.242 0.848 -3.210; C 1.694 1.299 -3.264; C -0.701 2.042 -3.246; H -3.056 -2.625 -0.514; H -2.613 -4.190 0.191; H -2.178 -2.684 1.016; H -1.095 -3.567 -1.696; H 1.057 -3.886 -0.514; H 0.296 -3.442 1.016; H -0.188 -4.933 0.191; H -0.548 -1.732 -2.998; H 0.041 0.221 -4.093; H 2.367 0.440 -3.273; H 1.889 1.904 -4.152; H 1.929 1.900 -2.381; H -0.543 2.666 -2.362; H -0.532 2.655 -4.134; H -1.742 1.714 -3.242"}}, {"species": "Co(iPr-fmd)", "name": "(N,N'-diisopropylformamidinato)cobalt", "formula": "C7H15CoN2", "spin": "triplet", "⟨S²⟩_in_ωB97M-V": 2.087, "spins_tried": ["singlet", "triplet", "quintet"], "electronic_energies_of_other_low_spins_over_this_one_kJ_per_mol": {"quintet": {"ωB97M-V": 29.0, "PBE0-D3(BJ)": 9.5, "r²SCAN-D4": 18.8, "ωB97M(2)": 35.9}, "broken-symmetry singlet (a mixture of spins, with ⟨S²⟩ = 0.94 in ωB97M-V)": {"ωB97M-V": 64.5, "PBE0-D3(BJ)": 61.2, "r²SCAN-D4": 61.5, "ωB97M(2)": 52.1}}, "starts_relaxed": {"by the learned potential": 78, "by DFT, until clearly higher": 3}, "in_PBE0-D3(BJ)": {"bonds_to_the_centre": [{"ligand": "iPr-fmd", "count": 1, "binds": "by 2 of its 2 possible donor atoms", "distances_Å": {"Co–N": [1.968, 2.025]}, "sum_of_those_bonds'_orders": 0.79, "ligand's_intrinsic_charge_e": -0.56}], "angles_degrees": {"N–Co–N": [68]}, "centre's_charge_e": {"intrinsic": 0.56, "Bader": 0.6}, "centre's_intrinsic_spin_population": 1.91, "dipole_moment_D": 0.46, "highest_filled_level_eV": -4.55, "orbital_gap_eV": 2.83, "zero_point_energy_kJ_per_mol": 565.1, "entropy_at_298_K_J_per_mol_K": 472, "strongest_harmonic_infrared_bands_[cm⁻¹,km/mol]": [[1370, 148], [1616, 784], [3041, 100], [3118, 134], [3129, 114]], "atoms_Å": "Co 0.000 0.000 0.000; C 1.195 -3.241 -1.916; C 1.559 -2.932 -0.470; C 0.800 -3.841 0.487; N 1.292 -1.551 -0.171; C 2.225 -0.724 0.225; N 1.838 0.512 0.481; C 2.757 1.535 0.911; C 2.352 2.071 2.275; C 2.824 2.655 -0.117; H 1.391 -4.287 -2.159; H 0.133 -3.045 -2.081; H 1.764 -2.611 -2.601; H 2.636 -3.119 -0.340; H 0.992 -4.894 0.270; H 1.086 -3.640 1.520; H -0.275 -3.663 0.394; H 3.273 -1.036 0.339; H 3.760 1.091 1.000; H 3.035 2.853 2.614; H 1.346 2.496 2.222; H 2.339 1.272 3.018; H 1.833 3.099 -0.246; H 3.149 2.272 -1.086; H 3.513 3.442 0.197"}}, {"species": "iPr-fmd", "name": "the neutral radical of the N,N'-diisopropylformamidinato ligand", "formula": "C7H15N2", "smiles": "CC(C)[N]C=NC(C)C", "spin": "doublet", "⟨S²⟩_in_ωB97M-V": 0.785}], "run_times": ["search over shapes, conformers and spins, with the learned potential OrbMol-v2, 3 runs (24 to 49 atoms): 85 to 1,735 s each on 4 vCPUs (AMD EPYC).", "PBE0-D3(BJ) relaxations and vibrations, in the DFT code (49 atoms): 3,361 s on 32 vCPUs (Intel Xeon).", "single points in four functionals, with PBE0's charges and bond orders, in the DFT code, 2 runs (49 atoms): 858 to 860 s each on 32 vCPUs (AMD EPYC).", "PBE0-D3(BJ) relaxations and vibrations, in the DFT code, 2 runs (24 to 25 atoms): 159 to 3,759 s each on 8 vCPUs (AMD EPYC).", "single points in four functionals, with PBE0's charges and bond orders, in the DFT code, 4 runs (24 to 25 atoms): 88 to 1,196 s each on 8 vCPUs (AMD EPYC).", "PBE0-D3(BJ) single points of the two unrelaxed fragments, in the DFT code (25 atoms): 32 s on 16 vCPUs (AMD EPYC)."]}